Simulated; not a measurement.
{"formula": "AgAuIn2O4", "space_group": "P-6m2", "property": "point defect", "of": {"defect": "Sr on Ag's site"}, "method": {"name": "HSE06 supercell at one k-point, with the atoms held where r²SCAN left them after a search in PBEsol, and corrected for its size", "program": "VASP 6.6.1, with our DFT code for the band gap and the permittivities, and pydefect 0.10.1 for the correction", "known_error": "Twenty donors' levels were 0.13 eV from measured ones on average, but the eight deeper than 0.1 eV were 0.3 off and the worst 1.2; those tests had no host whose gap r²SCAN closes."}, "notes": ["Charges from +1 to −1 were calculated, in a supercell of 72 atoms whose images lie 9.9 Å apart. There, at one mean-value k-point, away from Γ, VASP relaxed nine defect structures with PBEsol, and then, with r²SCAN, the best at each charge that the defect held. A relaxation stops, often at its first step in the second functional, once it is predicted to gain under 4 meV more in the first or 8 meV in the second, and that gain is counted. One that runs out of steps may have up to 50 meV left. The size correction (after Kumagai and Oba) uses a static permittivity of 7.4 to 8.8 by axis, from our DFT code's perturbation theory with r²SCAN. That functional gives this crystal next to no gap, so the permittivity is a rough one, from a coarse k-mesh that avoids the points of high symmetry, and with the response to a field in HSE06.", "Only the nearest neighbours are listed, so longer bonds may be left out.", "The remaining notes are on the crystal's structure and ground state.", "r²SCAN puts Cu's and Ag's filled d levels too high, so such a compound's gap is typically 0.8 to 1.5 eV too narrow, and can close."], "caution": "Some of these results are doubtful; see the notes after them.", "structure": {"cell": {"a": 3.301, "c": 12.506}, "sites": [["Ag", "1a", 0, 0, 0], ["Au", "1d", "1/3", "2/3", 0.5], ["In", "2i", "2/3", "1/3", 0.2519], ["O", "2g", 0, 0, 0.1667], ["O", "2h", "1/3", "2/3", 0.336]], "relaxed_in": "r²SCAN", "starting_structure": "a calculated one from the Open Quantum Materials Database"}, "values": {"host_band_gap_eV": 0.73, "stable_charges": [1, 0], "further_charges_may_be_stable": true, "transition_levels": [{"charges": "+1/0", "above_valence_band_eV": null, "below_conduction_band_eV": null}]}, "ground_state": {"method": "r²SCAN", "program": "our DFT code", "energy_above_hull_meV_per_atom": 19, "magnetic_order": "none"}, "notes_on_the_results": {"notes": ["VASP then ran HSE06 on two of the defect's structures and on the perfect cell, with the atoms held. Those are the states that were stable in r²SCAN or might become so, and the hybrid hasn't tested any other charge. The valence-band top is the perfect cell's highest level, moved by r²SCAN's step from its k-point to the true top, and the gap of 0.7 eV is HSE06's by our DFT code. Spin–orbit coupling is left out, and may narrow that gap by up to a few tenths of an eV.", "As the Fermi level rises through the gap, the defect's charge goes from +1 to 0. (+1/0) isn't settled: at a charge of 0, not every starting structure settled in the search for a distortion that traps its electron. It isn't known whether the defect can turn negative.", "Counting from the valence-band top, the study from r²SCAN's energies, in the same gap, has (+1/0) not settled.", "At a charge of +1, it has 2 O at 2.34 Å, where Ag had 2 O at 2.08 Å, and lies 1.0 Å off the site.", "In HSE06 some of the charge is in a band at a charge of 0, so that state is left out.", "These further numbers aren't settled. A state at a charge of 0 isn't counted, since some of the charge is in a band. If it is counted, then by HSE06's own states, at +1 and 0, (+1/0) lies 0.30 eV inside the conduction band. The energy of so spread an electron depends on the cell. At its one k-point, the perfect crystal's lowest empty level lies 0.67 eV above the conduction-band bottom, and the electron gains up to 0.12 eV by exchange with itself.", "In r²SCAN the crystal's bands meet or nearly do, so its step to the valence-band top is rough.", "The remaining notes are on the crystal's structure and ground state.", "Spin–orbit coupling takes the ground state's density of states at the Fermi level from 0.02 to 0.11 per eV per atom."]}, "run_times": {"this_property": ["Our DFT code, r²SCAN single point (8 atoms, 98 k-points): 6 s on 4 vCPUs (AMD EPYC).", "Our DFT code, HSE06 single point with band energies (8 atoms, 192 k-points, bands at 4 k-points): 58 s on 16 vCPUs (AMD EPYC).", "Our DFT code, HSE06 single point (8 atoms, 192 k-points): 23 s on 16 vCPUs (AMD EPYC).", "Our DFT code, r²SCAN single point with band energies (8 atoms, 243 k-points, bands at 4 k-points): 11 s on 4 vCPUs (AMD EPYC).", "Our DFT code, r²SCAN DFPT permittivity and Born charges with their ground state (8 atoms, 98 k-points): 4.7 min on 4 vCPUs (AMD EPYC).", "Our DFT code, HSE06 DFPT permittivity and Born charges with their ground state (8 atoms, 98 k-points): 16 min on 16 vCPUs (AMD EPYC).", "Our DFT code, r²SCAN DFPT Γ-point phonons with their ground state (8 atoms, 98 k-points): 22 min on 4 vCPUs (AMD EPYC).", "pydefect, finite-size charge corrections, 8 runs: 2 to 3 s each on 4 vCPUs (AMD EPYC), summing to 22 s.", "Its runs, timed or not, include those on the perfect crystal, and the semilocal search for the defect's structures."]}}